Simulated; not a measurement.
{"formula": "C11H12CoN2O4", "space_group": "P-1", "property": "band gap", "method": {"name": "HSE06, without phonons or spin–orbit coupling", "program": "dft", "known_error": "In our tests on 44 magnetic insulators of 3d metals, HSE06 missed the measured gap, mostly an edge of absorption, by 0.7 eV on average, and was usually too wide."}, "notes": ["Excitations within a partly filled d shell can absorb light far below this gap.", "Coordinates of k are in the reciprocal axes of the conventional cell.", "The remaining notes are on the crystal's structure and ground state.", "r²SCAN+rVV10 can choose the wrong magnetic order, or give one to a crystal that really has none."], "structure": {"cell": {"a": 7.169, "b": 7.777, "c": 9.706, "alpha": 86.28, "beta": 83.49, "gamma": 85.52}, "sites": [["N", "2i", 0.2248, 0.0993, 0.4401], ["N", "2i", 0.2319, 0.8274, 0.5146], ["H", "2i", 0.0307, 0.2269, 0.8816], ["H", "2i", 0.0717, 0.6377, -0.0102], ["H", "2i", 0.1277, 0.9087, 0.3211], ["H", "2i", 0.1577, 0.9214, 0.909], ["H", "2i", 0.1964, 0.2081, 0.3798], ["H", "2i", 0.2231, 0.9691, 0.0709], ["H", "2i", 0.3306, 0.2053, 0.6116], ["H", "2i", 0.3431, 0.8598, 0.7059], ["H", "2i", 0.3546, 0.3616, 0.9475], ["H", "2i", 0.4171, 0.6871, 0.8896], ["H", "2i", 0.4311, 0.1752, 0.8614], ["H", "2i", 0.5083, 0.8886, 0.9003], ["Co", "2i", 0.2005, 0.5748, 0.5468], ["C", "2i", 0.079, 0.5131, 0.277], ["C", "2i", 0.1057, 0.7215, 0.0689], ["C", "2i", 0.1895, 0.9392, 0.4117], ["C", "2i", 0.2059, 0.615, 0.1765], ["C", "2i", 0.2226, 0.8652, -0.0003], ["C", "2i", 0.292, 0.0918, 0.5671], ["C", "2i", 0.2961, 0.922, 0.6124], ["C", "2i", 0.3911, 0.6177, 0.1869], ["C", "2i", 0.4233, 0.7919, 0.9586], ["C", "2i", 0.4763, 0.5181, 0.3025], ["C", "2i", 0.4813, 0.2799, 0.9151], ["O", "2i", 0.0009, 0.4063, 0.6173], ["O", "2i", 0.0403, 0.3648, 0.2556], ["O", "2i", 0.346, 0.4906, 0.7041], ["O", "2i", 0.3734, 0.445, 0.4011]], "relaxed_in": "r²SCAN+rVV10", "starting_structure": "a measured one from the Crystallography Open Database"}, "values": {"band_gap_eV": 4.48, "gap_type": "indirect", "valence_top_at": "zone-boundary point k = (0.5, 0.5, 0.5)", "conduction_bottom_at": "Γ", "least_direct_gap_eV": 4.53, "least_direct_gap_at": "zone-boundary point k = (0.5, 0.5, 0.5)"}, "ground_state": {"method": "r²SCAN+rVV10", "program": "dft", "energy_above_hull_meV_per_atom": 166, "band_gap_eV": 2.03, "magnetic_order": "antiferromagnetic"}, "notes_on_the_results": {"notes": ["The remaining notes are on the crystal's structure and ground state.", "Its volume ends 6% smaller than in the measured structure from which it began. The calculation leaves out thermal and zero-point expansion."]}, "run_times": {"this_property": ["HSE06 single point with band energies (60 atoms, 18 k-points, bands at 6 k-points, spin-polarised): 2.4 min on 32 vCPUs (AMD EPYC)."]}}